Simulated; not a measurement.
{"formula": "Y3ScO6", "space_group": "Ia-3", "property": "vacancy", "of": {"defect": "Sc vacancy", "charge": 0}, "method": {"name": "r²SCAN supercell, relaxed in a fixed cell", "program": "dft", "known_error": "In 25 pure metals the vacancy's energy was 0.3 eV from the measured one on average and up to 1.1 eV off, and five vacancies other than O's in compounds with a gap were 0.2 to 1.1 eV too low; no alloy or metallic compound was checked, and of magnetic compounds only two oxides, whose O vacancies were 0.3 and 0.9 eV too high."}, "notes": ["It is in a supercell of 80 atoms that repeats every 10.4 Å.", "In the compound the chemical potential of Sc is at most its element's, and wherever it is lower, the vacancy costs less by as much.", "Only the neutral defect was calculated, though in a crystal with a gap a charged one may cost less.", "The remaining notes are on the crystal's structure and ground state.", "The gap in r²SCAN is typically 20 to 30% too narrow, by our tests."], "caution": "Some of these results are doubtful; see the notes after them.", "structure": {"cell": {"a": 10.421}, "sites": [["Y", "24d", 0.2856, 0, 0.25], ["Sc", "8a", 0, 0, 0], ["O", "48e", 0.0921, 0.1357, 0.6277]], "relaxed_in": "r²SCAN", "starting_structure": "an ordered model of a disordered alloy, made by putting other elements into a structure from the Materials Project or the Crystallography Open Database and relaxing it with the learned potential PET-OMat"}, "values": {"formation_energy_with_its_atom_put_in_its_element_eV": 14.1, "the_same_with_no_atom_moved_eV": 15.76, "element_as": "hcp Sc (space group P6_3/mmc, ferromagnetic in r²SCAN, unlike the real metal; the moments lower that metal by about 40 meV per Sc atom)", "change_of_net_moment_muB": 1.0}, "ground_state": {"method": "r²SCAN", "program": "dft", "energy_above_hull_meV_per_atom": 29, "magnetic_order": "none"}, "notes_on_the_results": {"notes": ["Relaxing moves the nearest atoms: 6 O by between 0.94 Å inwards and 0.52 Å outwards. That counts only the distance from the site, and the whole move is up to 1.44 Å. The distances that shorten by 0.4 Å or more, to under 3.6 Å, are 1 O–O from 2.81 to 1.34 Å, 1 O–Y from 4.23 to 3.27 Å, 3 O–O from 3.79 to 3.38 Å and 1 O–O from 4.56 to 3.59 Å.", "The crystal's gap in r²SCAN is 4.33 eV, and the vacancy leaves 1.0 empty states in it, about 1.1 eV above the valence band, and 2.0 empty states in it, about 4.0 eV above the valence band.", "Many real oxides, nitrides and halides trap a hole on one or two anions beside a cation's vacancy, and a functional without exact exchange tends to spread it. So such a vacancy's empty levels may lie much deeper in the gap, and nothing here shows that it is a shallow acceptor.", "A learned potential (PET-OMat) gave DFT its first guess. It also pushed the atoms around this vacancy to look for other minima, and the lowest that it reached in that way led DFT to the form that counts. Such a search can miss a still lower one. Two further starting structures for DFT had a new bond between two of the vacancy's anions. Those gave no clearly lower form. Also relaxed: the same site from a starting structure with bonded anions, 0.07 eV higher (its largest move is O's 2.13 Å and its shortest new contact is O–O at 1.35 Å); the same site from its first guess, 0.45 eV higher (its largest move is O's 0.50 Å).", "The remaining notes are on the crystal's structure and ground state.", "The crystal lies 29 meV per atom above another structure of this formula, one built by analogy with a form of Ho₃ScO₆, in space group R-3."]}, "run_times": {"this_property": ["The learned potential PET-OMat, relaxations of a supercell with a vacancy (79 atoms, 1 defect position): 42 s on 16 vCPUs (AMD EPYC).", "r²SCAN relaxation in a fixed cell, 11 runs (4 k-points): from 12 s (79 atoms, 4 steps) to 60 s (79 atoms, spin-polarised, 8 steps) on 16 vCPUs (AMD EPYC), summing to 7.0 min.", "r²SCAN single point, 13 runs (79 atoms, spin-polarised): from 13 s (4 k-points) to 3.1 min (3×3×3 k-mesh) on 16 vCPUs (AMD EPYC), summing to 11 min.", "r²SCAN single point, 2 runs (40 atoms): 12 s (2×2×2 k-mesh) and 25 s (54 k-points) on 4 vCPUs (AMD EPYC).", "Together these used 5.0 vCPU-hours.", "Its runs, timed or not, include those on the perfect crystal, but not any shared ones behind its element's energy."]}}